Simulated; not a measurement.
{"formula": "ZnAsF5", "space_group": "C2/c", "property": "point defect", "of": {"defect": "interstitial As"}, "method": {"name": "r²SCAN supercell at one k-point, searched from several starting structures in PBEsol, corrected for its size, and set against HSE06's band edges", "program": "VASP 6.6.1, with our DFT code for the band edges and the permittivity, and pydefect 0.10.1 for the correction"}, "notes": ["Charges from +3 to −3 were calculated, in a supercell of 70 atoms whose images lie 9.5 Å apart. There, at one mean-value k-point, away from Γ, VASP relaxed 21 defect structures with PBEsol, and then, with r²SCAN, the best at each charge that the defect held. A relaxation stops, often at its first step in the second functional, once it is predicted to gain under 4 meV more in the first or 8 meV in the second, and that gain is counted. One that runs out of steps may have up to 50 meV left. The size correction (after Kumagai and Oba) uses a static permittivity of 8 to 22 by axis.", "Only its likeliest places were calculated, so a lower one may have been missed. Only the nearest neighbours are listed, so longer bonds may be left out.", "The remaining notes are on the crystal's structure and ground state.", "The gap of a halide in r²SCAN is typically 25 to 35% too narrow, by our tests."], "caution": "Some of these results are doubtful; see the notes after them.", "values": {"stable_charges": null, "transition_levels": null, "formation_energy_with_fermi_level_at_valence_band_top_eV": null, "formation_energy_with_fermi_level_in_mid_gap_eV": null}, "structure": {"cell": {"a": 7.144, "b": 7.391, "c": 7.218, "beta": 102.6}, "sites": [["Zn", "4a", 0, 0, 0], ["As", "4e", 0, 0.441, 0.25], ["F", "4e", 0, 0.9152, 0.25], ["F", "8f", 0.1027, 0.2704, 0.1307], ["F", "8f", 0.2216, 0.4242, 0.4632]], "relaxed_in": "r²SCAN", "starting_structure": "a calculated one from the Alexandria database"}, "ground_state": {"method": "r²SCAN", "program": "our DFT code", "energy_above_hull_meV_per_atom": 96, "magnetic_order": "none"}, "notes_on_the_results": {"notes": ["The band edges are HSE06's, by our DFT code, 6.5 eV apart. Aligned by the mean electrostatic potential, HSE06's valence-band top lies 0.81 eV below r²SCAN's, and its conduction-band bottom 0.47 eV above r²SCAN's, whose gap is 5.25 eV with the supercell's settings. Unless it is said below, a deep level stays put while those edges move, so its depth changes by that edge's shift.", "The defect's levels aren't settled, since at a charge of +3, +2, +1, 0, −2 and −3 the whole cell rearranged. Started from the same rearrangement, the perfect supercell gains nothing that matters in PBEsol, so the rearrangement is the defect's own, and reaches too far for this cell.", "The study goes on without counting those runs of the defect, so none of the numbers below is settled. That leaves no calculated state at a charge of +3, +2, −2 and −3, though one there may be stable. It may lie far lower, so any formation energy below may be far too high, and any charge beyond those that were calculated is a guess. As the Fermi level rises through the gap, the defect's charge goes from +1 to −1. (+1/−1) lies 3.35 eV above the valence-band top and 3.18 eV below the conduction-band bottom. It takes more than one electron at once (negative U), and there the charge 0 lies 0.82 eV higher.", "At a charge of +1, it has 2 F at 1.84 Å, and one Zn atom has moved 1.0 Å away from it. At a charge of −1, it has 2 F at 1.93 to 2.22 Å and 1 Zn at 2.35 Å, and one F atom has moved 1.1 Å away from it.", "Formation energy, not settled: 3.09 eV with the Fermi level in mid-gap (−0.18 eV at the valence-band top and −0.01 eV at the conduction-band bottom), under the conditions of growth that favour the defect most, with a chemical potential, counted from the element at 0 K, of 0.00 eV for As, in equilibrium with elemental As. Under the conditions that favour it least, it costs 2.28 eV more. Where the energy is below zero, the defect would form until it had moved the Fermi level. These energies put the crystal 96 meV per atom above its competing phases of other formulas, so it is taken as level with them, which narrows the chemical potentials' range or fixes them.", "At a charge of +3, +2, +1, 0, −1, −2 and −3 at least one starting structure didn't settle, or rearranged the whole cell, and is left out.", "These further numbers aren't settled. States at a charge of +3, +2, +1, 0, −2 and −3 aren't counted, since the whole cell rearranged. If they are counted, then by r²SCAN's own states, at +3, +2, +1, 0, −1, −2 and −3, (+3/+1) lies 3.10 eV above the valence-band top, (+1/−1) lies 2.92 eV below the conduction-band bottom, (−1/−3) lies 2.27 eV below the conduction-band bottom, the uncounted state at a charge of +2 misses being stable by 0.61 eV, the uncounted state at a charge of 0 misses being stable by 0.66 eV and the uncounted state at a charge of −2 misses being stable by 0.02 eV. The formation energy in mid-gap is then 2.58 eV, under the conditions of growth that favour the defect most.", "The remaining notes are on the crystal's structure and ground state.", "The crystal's relaxation moved far from the starting structure."], "on_the_method": {"known_error": "This sort of defect wasn't checked systematically, but donors' levels deeper than 0.1 eV were 0.4 eV from measured ones on average, and anion vacancies' 0.6 eV; formation energies were 0.5 eV off for Schottky and Frenkel pairs, nearly all in halides, and a like calculation of neutral oxygen vacancies was 0.8 eV off."}}, "run_times": {"this_property": ["Our DFT code, r²SCAN single point (14 atoms, 50 k-points): 13 s on 4 vCPUs (Intel Xeon).", "Our DFT code, r²SCAN single point (14 atoms, 240 k-points): 5 s on 16 vCPUs (AMD EPYC).", "Our DFT code, HSE06 single point with band energies (14 atoms, 45 k-points, bands at 6 k-points): 44 s on 16 vCPUs (AMD EPYC).", "Our DFT code, r²SCAN single point with band energies (14 atoms, 96 k-points, bands at 4 k-points): 29 s on 4 vCPUs (Intel Xeon).", "Our DFT code, r²SCAN DFPT Γ-point phonons, permittivity and Born charges with their ground state (14 atoms, 50 k-points, further k-points of its own for the field's response): 20 s on 16 vCPUs (AMD EPYC).", "pydefect, finite-size charge corrections, 26 runs: 2 to 3 s each on 4 vCPUs (AMD EPYC), summing to 58 s.", "Its runs, timed or not, include those on the perfect crystal, and any on an element, but not those behind its hull of competing phases."]}}